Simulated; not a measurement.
{"formula": "Mg3Ga4Al", "space_group": "Pmma", "property": "optical response and colour of a metal", "method": {"name": "r²SCAN", "program": "dft", "known_error": "In our tests on 21 metals, its reflectance near 633 nm missed the measured one by 4 percentage points in the median, but by 19 to 28 in copper, TiN and AuAl₂, and in an earlier test by 38 in VN."}, "notes": ["The spectrum is that of independent particles, without local fields or spin–orbit coupling. The free electrons' damping isn't calculated, but taken as 0.1 eV. The transitions between bands are smeared by 0.1 eV, and their lifetimes, which would smooth peaks and dips, are left out.", "A reflectance is a flat surface's at normal incidence, and the colour is that of its mirror reflection in daylight. They and ε are means over polarisations. The film is free-standing and has that mean ε, and the sunlight is AM1.5G. The sphere is far smaller than the wavelength, and a value for a range is a mean over photon energy. The dip is the lowest clear local minimum from 390 to 750 nm, and its place is only rough.", "The lowest plasmon is taken as the first energy at which ε₁ rises through zero with an ε₂ under 2, or under 5 if that zero is sharp. The strongest peak of energy loss can lie far higher. Over 8 eV ε₁ often grazes zero, so the plasmon can be many eV wide, and another zero could have counted. Its energy hasn't been tested against measurement."], "structure": {"cell": {"a": 9.64, "b": 6.02, "c": 4.979}, "sites": [["Mg", "2a", 0, 0, 0], ["Mg", "2e", 0.25, 0, 0.3867], ["Mg", "2f", 0.25, 0.5, 0.361], ["Ga", "4h", 0, 0.261, 0.5], ["Ga", "4k", 0.25, 0.262, 0.8688], ["Al", "2b", 0, 0.5, 0]], "relaxed_in": "r²SCAN", "starting_structure": "a calculated one from the Alexandria database"}, "values": {"unscreened_plasma_energy_of_free_electrons_eV": 7.91, "least_unscreened_plasma_energy_over_polarisations_eV": 7.55, "polarisation_of_plasmon_and_onset": "none, as they are those of the mean ε", "lowest_plasmon_eV": 13.6, "interband_onset_eV": null, "reflectance_percent": {"450 nm": 83, "550 nm": 81, "633 nm": 84, "650 nm": 84}, "permittivity_at_633_nm": {"ε1": -34, "ε2": 22}, "dip_in_reflectance": {"wavelength_nm": 510, "reflectance_percent": 80}, "interband_ε2": {"0.5 eV": 233, "0.75 eV": 115, "1 eV": 57, "1.25 eV": 34, "1.5 eV": 26, "2 eV": 20, "3 eV": 9.7, "5 eV": 1.7}, "plasmonic_quality_−ε1/ε2_at_633_nm": 1.6, "colour_CIELAB": {"L*": 93, "a*": 2, "b*": 0, "C*": 2}, "sunlight_absorbed_by_an_opaque_piece_percent": 13, "daylight_through_a_10_nm_film_percent": 13, "width_of_hyperbolic_range_eV": 0.0, "absorption_of_a_small_sphere_in_water_um2_per_um3": {"400 to 700 nm": 5.6, "700 to 1350 nm": 1.1}, "mean_interband_ε2_from_800_to_2500_nm": 79}, "ground_state": {"method": "r²SCAN", "program": "dft", "energy_above_hull_meV_per_atom": 86, "magnetic_order": "none"}, "notes_on_the_results": {"notes": ["The free electrons' plasma energy is 7.91 eV (8.3 along a, 7.9 along b and 7.6 along c). With the transitions between bands, the lowest plasmon lies at 13.60 eV, where the mean ε₁ rises through zero and ε₂, with the free electrons' part, is 0.06.", "The mean ε₂ of the transitions between bands is already over 1 at 0.3 eV, the lowest energy that is looked at, so no onset is given. A clear window, in which it stays under 1 just above the plasmon, is looked for only where the plasmon lies under 5 eV.", "At 633 nm, depending on the polarisation, it reflects 85% along a, 84% along b and 83% along c, a contrast of 2 points.", "The absorption of a small sphere of it in water has no strong, clear peak between 0.5 and 5 eV, but rises to 47 μm² per μm³ by 5 eV. The sphere's plasmon needs ε₁ near −3.5 and a small ε₂."]}, "run_times": {"this_property": ["r²SCAN single point with independent-particle optics (16 atoms, 224 k-points, 112-point k-mesh for the optics, 173 bands, k·p interpolation between the k-points): 66 s on 16 vCPUs (AMD EPYC)."]}}